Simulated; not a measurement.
{"material": "amorphous Al₂O₃", "defect": "interstitial Au", "method": "These results are calculated by density functional theory, in the hybrid HSE06 unless a key names another functional. The film is modelled by 6 periodic cells, with no surface, which were chosen from 8 for a low energy and a wide gap. First the learned potential PET-MAD-S 1.6 quenched them from the melt at about 60 K/ps, with springs to keep hot anions from pairing. r²SCAN then aged each by keeping whichever of over 100 local disturbances lowered it, and r²SCAN+rVV10 relaxed it to zero stress. Plain r²SCAN then relaxed its atoms once more. Each site is a random hollow of a cell. The film only relaxes about the defect, and isn't melted or annealed with it, so an impurity that was there during growth may be bonded otherwise. The search can move the defect by a bond or more, and to another place at each charge. Our plane-wave PAW DFT code relaxed each charge at fixed volume and spin, first in r²SCAN (500 eV) from distorted starts and from the neighbouring charges' structures, and then in HSE06 (450 eV) from the best of those, at the k-point (¼, ¼, ¼), with Γ too for the band edges. Spin–orbit coupling and zero-point motion are left out. Charged cells have Kumagai and Oba's correction, and vertical levels that of Gake et al., both in our own code, with the film's dielectric constants from perturbation theory in r²SCAN, at Γ in one to three of its cells.", "known_error": "In our tests, mostly on vacancies, H and main-group guests in oxides and nitrides, a site's thermodynamic level in HSE06 moved by 0.05 eV in VASP at the same structures (root mean square), by 0.2 in a cell four times as large, and by 0.2 with 60% more starts, which moved a mean of six sites by 0.1. Most hardly moved, and a few by 1 eV or more. Those starts moved HSE06's vertical levels by 0.4 eV, and formation energies in both HSE06 and r²SCAN by 0.2, apart from two sites in Si₃N₄. Where we compared them, HSE06's gaps of such cells lay from about 1.5 eV under measured ones (SiO₂ and AlN) to about 1 over (Nb₂O₅), so whether a level near an edge is in a real film's gap isn't settled.", "check_against_measurements": "In HSE06, eleven vertical levels in amorphous oxides were 0.9 eV from measured absorption, photoemission and detrapping energies (root mean square), which misses our bar of 0.6, though an absorption also has the attraction that these leave out. The error in a change was 1.2 eV, against 2.1 for predicting none. HSE06's thermodynamic levels in two silicate glasses failed against redox potentials in melts: under 80% of pairs were in order, and changes were worse than predicting none. A melt compensates each charge and these cells don't, and the errors follow the defect's charge, by about 1 eV for each unit.", "definitions": "A level is the Fermi level at which two relaxed charges are equal in energy, whatever barrier lies between them. A vertical level keeps the atoms of its first charge, and has no attraction between electron and hole. Each method's edges are its own highest filled and lowest empty levels of the same cell with nothing added. They can be tail states, and they and the film's own traps can lie on the miscoordinated atoms that a fast quench leaves. U is the level at which a charge gains an electron less that at which it loses one. It is given only at sites where every carrier is on or beside the defect, and the spin on the Au changes in both steps with no bond between anions made or broken, so its mean needn't be the difference of the mean levels. A carrier counts as spread if under about half of it lies in a sphere of 15 atoms' volume. So small a cell can't hold a shallow, hydrogen-like state. A state with no unpaired electron is spin-restricted. Each method has its own state of each charge, which is the lowest that it found, except that one with a spread carrier has to be 0.7 eV lower to count, and one with a carrier trapped elsewhere 0.5 eV. Charges that weren't tried can be lower, as the film itself can trap further carriers. A bond is any contact within 0.45 Å of the covalent radii's sum that no third atom bridges at over 80°. Formation energies have the Fermi level at the method's own valence edge, and exchange atoms with fcc Au. They leave out what the glass itself gained, where undoing the defect shows a gain. If the Au held all the change, its formal valence would be the charge. An atom's spin or share is that in its Voronoi cell.", "charges_tried": ["+3", "+2", "+1", "0", "−1"], "site": "4 of 6", "place_angstrom": [0.72, 5.81, 1.98], "the_host_cells_atoms_by_number_of_bonds_in_r2scan": {"Al": {"4": 21, "5": 19, "6": 4}, "O": {"2": 3, "3": 55, "4": 8}}, "structure_before_relaxing_made_from_the_r2scan_host": {"lattice_angstrom": [[10.424, -0.027, -0.093], [-0.027, 10.313, 0.183], [-0.093, 0.183, 10.787]], "positions_angstrom": {"Al1": [9.85, 7.89, 7.23], "Al2": [8.38, 10.27, 3.46], "Al3": [8.18, 6.14, 5.24], "Al4": [0.93, 5.05, 7.98], "Al5": [5.69, 5.9, 3.45], "Al6": [1.79, 2.8, 6.66], "Al7": [2.08, 7.62, 9.2], "Al8": [0.08, 8.21, 1.06], "Al9": [9.79, 3.28, 1.02], "Al10": [8.71, 2.98, 4.95], "Al11": [10.12, 2.55, 9.22], "Al12": [8.47, 6.77, 2.45], "Al13": [10.08, 0.54, 0.66], "Al14": [3.24, 4.98, 10.33], "Al15": [7.33, 9.26, 1.21], "Al16": [2.07, 2.69, 1.3], "Al17": [3.7, 8.1, 3.71], "Al18": [0.57, 10.31, 8.27], "Al19": [4.55, 8.71, 7.82], "Al20": [1.11, 3.77, 4.0], "Al21": [7.0, 4.53, 1.14], "Al22": [7.27, 2.22, 7.83], "Al23": [0.56, 6.94, 4.16], "Al24": [3.09, 0.66, 7.78], "Al25": [1.94, 8.87, 6.0], "Al26": [5.42, 0.74, 9.89], "Al27": [2.8, 9.81, 0.2], "Al28": [8.32, 0.25, 6.35], "Al29": [4.83, 7.76, 10.85], "Al30": [5.78, 5.76, 9.36], "Al31": [1.36, 9.85, 2.83], "Al32": [8.49, 5.01, 8.98], "Al33": [4.83, 2.98, 2.82], "Al34": [5.96, 4.3, 5.68], "Al35": [7.58, 2.14, 2.01], "Al36": [8.29, 9.9, 9.42], "Al37": [4.92, 10.07, 2.38], "Al38": [0.58, 5.84, 0.12], "Al39": [6.44, 8.54, 5.09], "Al40": [7.16, 7.53, 7.83], "Al41": [3.32, 6.19, 6.44], "Al42": [2.79, 5.4, 2.52], "Al43": [4.75, 3.17, 8.2], "Al44": [2.83, 1.24, 3.98], "O45": [5.56, 4.17, 3.92], "O46": [1.97, 10.01, 4.57], "O47": [4.52, 1.31, 3.33], "O48": [7.72, 4.46, 5.35], "O49": [6.88, 5.97, 2.14], "O50": [10.33, 3.52, 5.09], "O51": [4.58, 10.24, 8.76], "O52": [5.96, 8.41, 6.79], "O53": [3.22, 9.2, 2.4], "O54": [8.24, 1.85, 3.64], "O55": [3.39, 2.39, 7.51], "O56": [9.81, 0.73, 9.14], "O57": [4.82, 5.53, 5.99], "O58": [9.09, 9.28, 0.43], "O59": [5.7, 8.5, 1.32], "O60": [8.51, 8.28, 8.72], "O61": [3.24, 8.37, 10.4], "O62": [0.69, 3.5, 2.28], "O63": [7.19, 5.14, 10.3], "O64": [3.4, 7.29, 7.88], "O65": [0.7, 7.7, 10.39], "O66": [2.95, 3.34, 10.73], "O67": [8.33, 1.98, 6.3], "O68": [3.35, 9.64, 6.79], "O69": [8.52, 3.22, 8.68], "O70": [0.81, 8.07, 2.81], "O71": [9.85, 5.92, 7.98], "O72": [3.28, 3.71, 2.51], "O73": [7.43, 0.41, 7.87], "O74": [9.67, 6.57, 1.18], "O75": [8.33, 7.39, 6.39], "O76": [7.07, 5.76, 8.03], "O77": [0.75, 3.31, 8.11], "O78": [4.43, 4.73, 8.86], "O79": [4.77, 5.8, 0.14], "O80": [2.07, 4.93, 6.65], "O81": [6.86, 10.19, 10.44], "O82": [9.73, 9.74, 6.96], "O83": [2.08, 0.24, 9.22], "O84": [9.32, 6.28, 3.92], "O85": [8.41, 3.87, 1.92], "O86": [2.13, 5.55, 0.95], "O87": [8.74, 1.76, 0.73], "O88": [8.11, 8.49, 2.66], "O89": [1.13, 9.77, 0.95], "O90": [5.97, 3.09, 6.9], "O91": [7.7, 9.79, 5.05], "O92": [1.84, 5.76, 9.33], "O93": [1.09, 8.53, 7.98], "O94": [2.3, 2.68, 4.87], "O95": [6.9, 0.36, 2.12], "O96": [0.58, 2.12, 0.19], "O97": [2.08, 1.26, 2.37], "O98": [9.89, 4.59, 10.34], "O99": [0.5, 7.74, 5.73], "O100": [5.18, 9.02, 3.98], "O101": [2.96, 7.53, 5.2], "O102": [1.43, 1.04, 6.93], "O103": [5.89, 2.27, 9.2], "O104": [5.72, 7.63, 9.23], "O105": [1.58, 5.5, 3.81], "O106": [10.02, 0.15, 2.51], "O107": [4.37, 0.39, 0.47], "O108": [6.69, 6.85, 4.54], "O109": [6.06, 3.04, 1.57], "O110": [4.11, 6.49, 2.99], "Au111": [0.72, 5.81, 1.98]}}, "gap_in_hse06_ev": 5.44, "gap_in_r2scan_ev": 4.34, "levels": [{"charges": "+3/+2", "above_valence_edge_in_hse06_ev": 1.42, "below_conduction_edge_in_hse06_ev": 4.01, "above_valence_edge_in_r2scan_ev": 0.62}, {"charges": "+2/+1", "above_valence_edge_in_hse06_ev": 1.53, "below_conduction_edge_in_hse06_ev": 3.91, "above_valence_edge_in_r2scan_ev": 0.83}, {"charges": "+1/0", "above_valence_edge_in_hse06_ev": 3.98, "below_conduction_edge_in_hse06_ev": 1.46, "above_valence_edge_in_r2scan_ev": 2.74}, {"charges": "0/−1", "above_valence_edge_in_hse06_ev": 3.06, "below_conduction_edge_in_hse06_ev": 2.37, "above_valence_edge_in_r2scan_ev": 2.2}, {"charges": "+1/−1", "above_valence_edge_in_hse06_ev": 3.52, "below_conduction_edge_in_hse06_ev": 1.92, "above_valence_edge_in_r2scan_ev": 2.47}], "vertical_levels": [{"from_charge": "+3", "to_charge": "+2", "above_valence_edge_in_hse06_ev": 3.17, "below_conduction_edge_in_hse06_ev": 2.27}, {"from_charge": "+2", "to_charge": "+3", "above_valence_edge_in_hse06_ev": -0.2, "below_conduction_edge_in_hse06_ev": 5.64, "notes_on_hse06": ["Here it lies within the valence band."]}, {"from_charge": "+2", "to_charge": "+1", "above_valence_edge_in_hse06_ev": 3.8, "below_conduction_edge_in_hse06_ev": 1.64}, {"from_charge": "+1", "to_charge": "+2", "above_valence_edge_in_hse06_ev": -0.23, "below_conduction_edge_in_hse06_ev": 5.66, "notes_on_hse06": ["Here it lies within the valence band."]}, {"from_charge": "0", "to_charge": "+1", "above_valence_edge_in_hse06_ev": 1.39, "below_conduction_edge_in_hse06_ev": 4.05}, {"from_charge": "0", "to_charge": "−1", "above_valence_edge_in_hse06_ev": 4.33, "below_conduction_edge_in_hse06_ev": 1.11}, {"from_charge": "−1", "to_charge": "0", "above_valence_edge_in_hse06_ev": 1.85, "below_conduction_edge_in_hse06_ev": 3.59}], "u_by_charge_in_hse06_ev": {"+2": 0.11, "+1": 2.45, "0": -0.92}, "states_in_hse06": [{"charge": "+3", "unpaired_electrons": 0, "carriers": "on or beside the defect", "lowest_of_the_charges_tried_at_fermi_levels": "below 1.42 eV", "formation_energy_in_r2scan_ev": 0.75, "correction_included_in_hse06_ev": 2.45, "bonds_of_the_added_Au": "O at 1.96, O at 1.98, O at 2.01, O at 2.06 Å", "unpaired_electrons_tried_in_either_method": [0, 2], "starts": {"HSE06": 1, "r²SCAN": 30}, "largest_force_ev_per_angstrom": 0.043, "relaxed_positions_of_atoms_that_moved_over_0.15_angstrom": {"Al1": [9.84, 8.21, 7.24], "Al2": [8.37, 10.45, 3.52], "Al3": [8.76, 5.87, 6.0], "Al5": [5.51, 5.83, 3.84], "Al6": [1.88, 2.28, 6.81], "Al7": [2.02, 7.49, 9.42], "Al8": [-0.14, 8.03, 1.36], "Al9": [9.78, 3.28, 0.72], "Al10": [8.49, 3.02, 4.84], "Al12": [7.34, 7.23, 2.57], "Al14": [3.5, 4.92, 10.3], "Al15": [7.37, 9.41, 1.23], "Al16": [2.08, 2.78, 1.11], "Al18": [0.64, 10.16, 8.59], "Al19": [4.63, 8.56, 7.83], "Al20": [1.25, 4.36, 4.85], "Al21": [6.75, 4.69, 0.99], "Al23": [0.93, 7.25, 4.45], "Al24": [3.25, 0.39, 7.97], "Al25": [2.01, 9.37, 5.95], "Al27": [2.83, 9.63, 0.44], "Al29": [5.0, 7.61, 10.81], "Al30": [5.9, 5.7, 9.18], "Al31": [1.26, 9.99, 2.83], "Al32": [8.51, 4.87, 8.86], "Al34": [5.98, 4.43, 5.89], "Al35": [7.48, 2.16, 1.85], "Al37": [4.84, 10.38, 2.53], "Al38": [0.97, 5.36, 0.15], "Al39": [6.49, 8.66, 5.02], "Al41": [3.26, 6.44, 6.33], "Al43": [4.69, 3.08, 8.32], "Al44": [2.66, 1.62, 3.83], "O45": [5.5, 4.05, 4.19], "O46": [1.95, 10.36, 4.5], "O47": [4.39, 1.47, 3.38], "O49": [6.53, 5.67, 2.37], "O50": [10.05, 3.72, 4.34], "O51": [4.68, 10.03, 8.88], "O54": [8.05, 1.97, 3.52], "O55": [3.42, 2.15, 7.64], "O56": [9.82, 0.67, 9.3], "O57": [4.8, 5.77, 5.75], "O59": [6.23, 8.01, 1.23], "O61": [3.32, 8.19, 10.54], "O62": [0.82, 4.11, 1.48], "O63": [7.28, 5.08, 10.15], "O65": [0.57, 7.25, 10.9], "O66": [3.08, 3.28, 10.58], "O68": [3.53, 9.58, 6.8], "O70": [0.74, 8.19, 2.99], "O71": [9.71, 5.46, 7.51], "O74": [8.96, 6.71, 1.89], "O75": [8.42, 7.51, 6.39], "O76": [7.12, 5.72, 7.81], "O77": [0.79, 3.13, 7.92], "O79": [5.13, 5.62, 0.08], "O80": [1.86, 5.2, 6.4], "O82": [9.74, 9.96, 7.17], "O83": [2.18, 0.11, 9.38], "O84": [9.89, 6.2, 4.64], "O85": [8.46, 4.03, 1.66], "O86": [2.67, 5.61, 0.77], "O88": [7.95, 8.86, 2.85], "O90": [5.9, 3.16, 7.02], "O91": [7.71, 9.96, 5.12], "O93": [0.8, 8.38, 8.52], "O94": [2.07, 2.78, 5.12], "O95": [6.69, 0.51, 2.0], "O97": [1.92, 1.45, 2.26], "O98": [9.94, 4.53, 9.99], "O99": [0.63, 8.2, 5.95], "O100": [5.15, 9.16, 3.92], "O101": [2.79, 7.71, 5.04], "O102": [1.57, 0.57, 6.99], "O104": [5.73, 7.52, 9.1], "O105": [1.7, 5.64, 3.77], "O106": [9.97, 0.31, 2.49], "O107": [4.43, 0.26, 0.54], "O108": [6.71, 7.07, 4.29], "Au111": [-1.09, 5.2, 3.16]}}, {"charge": "+2", "unpaired_electrons": 1, "carriers": "on or beside the defect", "lowest_of_the_charges_tried_at_fermi_levels": "above 1.42 eV and below 1.53 eV", "formation_energy_in_r2scan_ev": 1.37, "correction_included_in_hse06_ev": 1.18, "bonds_of_the_added_Au": "O at 2.12, O at 2.14, O at 2.15, O at 2.25 Å", "atoms_with_most_spin": [{"atom": "Au111", "spin": 0.53}, {"atom": "O74", "spin": 0.13, "from_the_added_atom_angstrom": 2.1, "bonds": "Al at 1.80, Al at 1.84, Au at 2.12 Å"}, {"atom": "O50", "spin": 0.12, "from_the_added_atom_angstrom": 2.3, "bonds": "Al at 1.73, Al at 1.75, Au at 2.25 Å"}, {"atom": "O84", "spin": 0.11, "from_the_added_atom_angstrom": 2.1, "bonds": "Al at 1.77, Al at 1.81, Al at 2.10, Au at 2.15 Å"}], "unpaired_electrons_tried_in_either_method": [1], "starts": {"HSE06": 2, "r²SCAN": 22}, "largest_force_ev_per_angstrom": 0.02, "relaxed_positions_of_atoms_that_moved_over_0.15_angstrom": {"Al1": [9.85, 8.25, 7.19], "Al2": [8.39, 10.47, 3.53], "Al3": [8.82, 5.82, 6.05], "Al5": [5.55, 5.85, 3.82], "Al6": [1.89, 2.33, 6.79], "Al7": [1.99, 7.52, 9.44], "Al8": [-0.16, 8.03, 1.36], "Al9": [9.75, 3.28, 0.74], "Al10": [8.5, 3.02, 4.84], "Al12": [7.4, 7.23, 2.52], "Al14": [3.46, 4.96, 10.29], "Al15": [7.35, 9.44, 1.23], "Al16": [2.07, 2.8, 1.11], "Al18": [0.63, 10.18, 8.56], "Al20": [1.14, 4.46, 4.92], "Al21": [6.75, 4.67, 0.98], "Al23": [0.95, 7.24, 4.47], "Al24": [3.24, 0.42, 7.96], "Al25": [2.02, 9.41, 5.93], "Al27": [2.82, 9.64, 0.44], "Al29": [5.0, 7.64, 10.81], "Al30": [5.88, 5.73, 9.18], "Al31": [1.27, 10.0, 2.84], "Al32": [8.5, 4.88, 8.89], "Al34": [5.99, 4.46, 5.89], "Al35": [7.47, 2.19, 1.83], "Al37": [4.82, 10.41, 2.54], "Al38": [0.94, 5.39, 0.19], "Al39": [6.5, 8.67, 4.99], "Al41": [3.28, 6.44, 6.35], "Al43": [4.67, 3.11, 8.34], "Al44": [2.63, 1.71, 3.83], "O45": [5.52, 4.07, 4.19], "O46": [1.96, 10.42, 4.5], "O47": [4.38, 1.49, 3.4], "O49": [6.54, 5.69, 2.34], "O50": [10.11, 3.53, 4.46], "O51": [4.67, 10.05, 8.88], "O54": [8.02, 1.96, 3.52], "O55": [3.41, 2.17, 7.65], "O57": [4.82, 5.8, 5.76], "O59": [6.23, 8.04, 1.22], "O61": [3.31, 8.21, 10.54], "O62": [0.79, 4.1, 1.49], "O63": [7.24, 5.1, 10.14], "O65": [0.6, 7.3, 10.88], "O66": [3.05, 3.32, 10.57], "O68": [3.54, 9.61, 6.8], "O70": [0.73, 8.19, 3.0], "O71": [9.71, 5.46, 7.59], "O74": [8.99, 6.78, 1.79], "O75": [8.45, 7.48, 6.37], "O76": [7.11, 5.74, 7.81], "O77": [0.8, 3.15, 7.94], "O79": [5.1, 5.66, 0.06], "O80": [1.9, 5.22, 6.47], "O82": [9.74, 10.0, 7.14], "O83": [2.17, 0.11, 9.37], "O84": [10.14, 5.99, 4.88], "O85": [8.36, 3.94, 1.61], "O86": [2.64, 5.62, 0.81], "O88": [7.94, 8.9, 2.85], "O90": [5.89, 3.19, 7.03], "O91": [7.73, 9.96, 5.12], "O93": [0.8, 8.4, 8.48], "O94": [2.12, 2.87, 5.13], "O95": [6.64, 0.54, 1.97], "O97": [1.93, 1.47, 2.24], "O98": [9.92, 4.55, 10.03], "O99": [0.63, 8.28, 5.91], "O100": [5.15, 9.18, 3.92], "O101": [2.8, 7.72, 5.05], "O102": [1.58, 0.61, 6.98], "O104": [5.73, 7.55, 9.09], "O105": [1.76, 5.66, 3.79], "O106": [9.99, 0.31, 2.51], "O108": [6.74, 7.09, 4.25], "Au111": [-1.06, 5.17, 3.17]}}, {"charge": "+1", "unpaired_electrons": 0, "carriers": "on or beside the defect", "lowest_of_the_charges_tried_at_fermi_levels": "above 1.53 eV and below 3.52 eV", "formation_energy_in_r2scan_ev": 2.21, "correction_included_in_hse06_ev": 0.47, "bonds_of_the_added_Au": "O at 2.04, O at 2.06, O at 2.43, Al at 2.68 Å", "other_minima": [{"uncorrected_energy_over_this_in_hse06_ev": 0.08, "unpaired_electrons": 0}], "unpaired_electrons_tried_in_either_method": [0, 2], "starts": {"HSE06": 2, "r²SCAN": 18}, "largest_force_ev_per_angstrom": 0.015, "relaxed_positions_of_atoms_that_moved_over_0.15_angstrom": {"Al1": [9.82, 8.24, 7.19], "Al2": [8.44, 10.41, 3.57], "Al3": [8.84, 5.77, 6.13], "Al4": [0.96, 4.88, 7.97], "Al5": [5.54, 5.84, 3.81], "Al6": [1.59, 2.36, 6.63], "Al7": [1.96, 7.52, 9.44], "Al8": [-0.21, 7.99, 1.33], "Al9": [9.78, 3.26, 0.81], "Al12": [7.46, 7.19, 2.49], "Al14": [3.43, 4.98, 10.28], "Al15": [7.36, 9.44, 1.27], "Al16": [2.1, 2.79, 1.11], "Al18": [0.59, 10.2, 8.53], "Al20": [1.18, 4.39, 4.98], "Al21": [6.8, 4.62, 1.03], "Al22": [7.1, 2.22, 7.87], "Al23": [0.92, 7.14, 4.45], "Al24": [3.17, 0.49, 7.89], "Al25": [1.97, 9.36, 5.93], "Al27": [2.82, 9.66, 0.39], "Al28": [8.21, 0.34, 6.44], "Al29": [4.98, 7.65, 10.81], "Al30": [5.85, 5.71, 9.21], "Al32": [8.49, 4.86, 8.94], "Al34": [6.01, 4.4, 5.85], "Al37": [4.85, 10.36, 2.54], "Al38": [0.91, 5.4, 0.21], "Al41": [3.3, 6.4, 6.37], "Al43": [4.54, 3.11, 8.28], "Al44": [2.69, 1.62, 3.83], "O45": [5.56, 4.05, 4.15], "O46": [1.97, 10.35, 4.48], "O47": [4.42, 1.45, 3.39], "O48": [7.78, 4.5, 5.57], "O49": [6.51, 5.69, 2.31], "O50": [10.44, 3.17, 5.53], "O51": [4.62, 10.1, 8.84], "O55": [3.26, 2.23, 7.54], "O57": [4.85, 5.77, 5.74], "O59": [6.2, 8.06, 1.24], "O61": [3.3, 8.23, 10.51], "O62": [0.83, 4.09, 1.53], "O63": [7.2, 5.04, 10.18], "O65": [0.59, 7.31, 10.83], "O66": [3.05, 3.32, 10.54], "O67": [8.05, 2.03, 6.26], "O70": [0.75, 8.11, 2.98], "O71": [9.73, 5.46, 7.67], "O74": [8.96, 6.78, 1.67], "O76": [7.13, 5.74, 7.89], "O77": [0.83, 3.12, 8.11], "O78": [4.4, 4.79, 8.71], "O79": [5.05, 5.67, 0.05], "O80": [1.94, 5.19, 6.5], "O82": [9.67, 9.98, 7.13], "O83": [2.15, 0.14, 9.33], "O84": [10.13, 5.8, 4.9], "O85": [8.39, 3.92, 1.7], "O86": [2.61, 5.64, 0.81], "O88": [7.97, 8.86, 2.86], "O90": [5.81, 3.18, 7.02], "O93": [0.79, 8.42, 8.44], "O94": [2.32, 2.87, 5.02], "O95": [6.71, 0.53, 2.08], "O97": [1.97, 1.44, 2.24], "O98": [9.88, 4.54, 10.11], "O99": [0.57, 8.21, 5.87], "O101": [2.78, 7.67, 5.06], "O102": [1.5, 0.6, 6.91], "O103": [5.73, 2.25, 9.24], "O105": [1.75, 5.58, 3.81], "O108": [6.77, 7.04, 4.24], "Au111": [-1.16, 4.97, 3.32]}}, {"charge": "0", "unpaired_electrons": 1, "carriers": "on or beside the defect", "formation_energy_in_r2scan_ev": 4.95, "bonds_of_the_added_Au": "O at 2.18, O at 2.32, Al at 2.40, Al at 2.44 Å", "atoms_with_most_spin": [{"atom": "Au111", "spin": 0.32}, {"atom": "O50", "spin": 0.19, "from_the_added_atom_angstrom": 2.7, "bonds": "Al at 1.83, Al at 1.88, Al at 1.95 Å"}], "other_minima": [{"uncorrected_energy_over_this_in_hse06_ev": 0.36, "unpaired_electrons": 1}], "unpaired_electrons_tried_in_either_method": [1], "starts": {"HSE06": 2, "r²SCAN": 17}, "largest_force_ev_per_angstrom": 0.033, "relaxed_positions_of_atoms_that_moved_over_0.15_angstrom": {"Al6": [1.64, 2.43, 6.73], "Al7": [2.06, 7.51, 9.3], "Al9": [9.67, 3.32, 0.6], "Al10": [8.81, 2.98, 5.06], "Al11": [10.11, 2.43, 9.07], "Al16": [2.0, 2.81, 1.16], "Al18": [0.57, 10.11, 8.4], "Al20": [1.39, 4.26, 4.98], "Al21": [6.86, 4.65, 1.0], "Al23": [0.59, 7.14, 4.21], "Al24": [3.12, 0.52, 7.88], "Al25": [2.0, 9.13, 5.88], "Al31": [1.29, 10.0, 2.81], "Al32": [8.53, 5.02, 8.83], "Al38": [0.64, 5.68, 0.4], "Al41": [3.31, 6.37, 6.37], "Al44": [2.75, 1.52, 3.87], "O46": [1.96, 10.27, 4.5], "O50": [10.54, 3.24, 5.74], "O55": [3.3, 2.26, 7.6], "O62": [0.72, 4.09, 1.45], "O63": [7.22, 5.12, 10.15], "O65": [0.74, 7.53, 10.56], "O71": [9.85, 5.87, 7.73], "O74": [9.7, 6.55, 1.36], "O77": [0.9, 3.24, 8.19], "O79": [5.0, 5.71, 0.14], "O80": [1.92, 5.19, 6.48], "O84": [9.35, 6.43, 4.06], "O85": [8.35, 3.89, 1.64], "O86": [2.44, 5.73, 0.9], "O93": [0.97, 8.38, 8.21], "O94": [2.44, 2.78, 5.08], "O96": [0.51, 2.11, 0.05], "O97": [1.9, 1.48, 2.32], "O98": [9.84, 4.74, 10.08], "O99": [0.58, 7.97, 5.75], "O101": [2.98, 7.71, 5.12], "O102": [1.43, 0.71, 6.94], "O105": [1.67, 5.7, 3.89], "Au111": [-0.39, 3.98, 3.33]}}, {"charge": "−1", "unpaired_electrons": 0, "carriers": "on or beside the defect", "lowest_of_the_charges_tried_at_fermi_levels": "above 3.52 eV", "formation_energy_in_r2scan_ev": 7.15, "correction_included_in_hse06_ev": -0.18, "bonds_of_the_added_Au": "O at 2.25, O at 2.33, Al at 2.33, Al at 2.36 Å", "other_minima": [{"uncorrected_energy_over_this_in_hse06_ev": 0.1, "unpaired_electrons": 0}], "unpaired_electrons_tried_in_either_method": [0], "starts": {"HSE06": 2, "r²SCAN": 23}, "largest_force_ev_per_angstrom": 0.023, "relaxed_positions_of_atoms_that_moved_over_0.15_angstrom": {"Al6": [1.63, 2.44, 6.77], "Al7": [2.06, 7.51, 9.3], "Al9": [9.67, 3.32, 0.62], "Al10": [8.9, 3.02, 5.06], "Al11": [10.12, 2.44, 9.09], "Al16": [2.0, 2.82, 1.17], "Al18": [0.57, 10.11, 8.4], "Al20": [1.24, 4.21, 4.98], "Al21": [6.84, 4.65, 0.99], "Al23": [0.6, 7.13, 4.21], "Al24": [3.12, 0.51, 7.88], "Al25": [2.02, 9.13, 5.87], "Al27": [2.83, 9.71, 0.31], "Al31": [1.28, 10.0, 2.81], "Al32": [8.52, 5.01, 8.82], "Al38": [0.66, 5.67, 0.37], "Al41": [3.27, 6.35, 6.35], "Al44": [2.72, 1.55, 3.88], "O46": [1.96, 10.27, 4.5], "O50": [10.55, 3.17, 5.95], "O55": [3.32, 2.24, 7.6], "O62": [0.75, 4.12, 1.41], "O63": [7.21, 5.11, 10.14], "O65": [0.75, 7.53, 10.57], "O71": [9.85, 5.87, 7.75], "O74": [9.69, 6.56, 1.34], "O77": [0.99, 3.23, 8.32], "O79": [5.01, 5.7, 0.15], "O80": [1.88, 5.18, 6.48], "O84": [9.33, 6.53, 4.06], "O85": [8.33, 3.89, 1.6], "O86": [2.47, 5.74, 0.92], "O93": [0.96, 8.38, 8.22], "O94": [2.4, 2.78, 5.09], "O97": [1.9, 1.46, 2.31], "O98": [9.82, 4.72, 10.08], "O99": [0.6, 7.97, 5.76], "O101": [3.01, 7.72, 5.12], "O102": [1.45, 0.7, 6.96], "O105": [1.7, 5.72, 3.93], "Au111": [-0.43, 3.99, 3.32]}}]}